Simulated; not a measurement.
{"formula": "LiCuNb2O6", "space_group": "R3", "property": "effective masses", "method": {"name": "r²SCAN without spin–orbit coupling or phonons, as the bare bands' conductivity masses, averaged over each edge's carriers at 300 K", "program": "The DFT code and BoltzTraP2 26.3.1"}, "notes": ["A carrier's mass is the harmonic mean over directions.", "The distance to the next band is the least at one k-point, among the states within 0.1 eV of the edge.", "Values are capped at 50 mₑ. A heavier mass is only rough, and the interpolation's noise can make it far too light.", "Coordinates of k are in the reciprocal axes of the conventional cell.", "The remaining notes are on the crystal's structure and ground state.", "r²SCAN binds monovalent Cu in oxides too weakly against divalent Cu and the metal, by about 0.1 eV for each Cu atom in our test against measurement. So it makes Cu₂O unstable against CuO and Cu, though the real one is stable.", "r²SCAN puts Cu's and Ag's filled d levels too high, so such a compound's gap is typically 0.8 to 1.5 eV too narrow, and can close."], "caution": "Some of these results are doubtful; see the notes after them.", "values": {"electron_mass_mₑ": 1.6, "electron_masses_by_direction_mₑ": {"in the ab plane": 2.2, "along c": 0.99}, "electron_density_of_states_mass_mₑ": 7.3, "effective_density_of_conduction_states_at_300_K_per_cm3": 5e+20, "conduction_bottom_at": "near k = (0.14, 0.39, 0.95)", "distance_to_the_next_conduction_band_eV": 0.0, "hole_mass_mₑ": 5.5, "hole_masses_by_direction_mₑ": {"in the ab plane": 3.8, "along c": "over 50"}, "hole_density_of_states_mass_mₑ": 17, "effective_density_of_valence_states_at_300_K_per_cm3": 1.7e+21, "valence_top_at": "zone-boundary point k = (0, 0.5, 1)", "distance_to_the_next_valence_band_eV": 0.12}, "structure": {"cell": {"a": 5.174, "c": 14.036}, "sites": [["Li", "3a", 0, 0, 0], ["Cu", "3a", 0, 0, 0.4569], ["Nb", "3a", 0, 0, 0.2184], ["Nb", "3a", 0, 0, 0.7124], ["O", "9b", 0.0388, 0.3358, 0.2836], ["O", "9b", 0.0545, 0.7105, 0.7806]], "relaxed_in": "r²SCAN", "starting_structure": "a calculated one from the Alexandria database"}, "ground_state": {"method": "r²SCAN", "program": "dft", "energy_above_hull_meV_per_atom": 51, "magnetic_order": "none"}, "notes_on_the_results": {"notes": ["Holes, whose edge lies at the zone-boundary point k = (0, 0.5, 1): 3.76 mₑ in the ab plane and 110 along c, with a harmonic mean of 5.55. Their density-of-states mass, with all bands and valleys, is 16.6 mₑ. At the edge's own wavevector, the next band lies 0.31 eV lower. Among the states within 0.1 eV of the edge, that vertical distance falls to about 0.12 eV.", "The gap of these bands, 1.26 eV, is well under HSE06's with spin–orbit coupling, 2.35, so their edges may be other states than the real ones, or have other shapes."], "on_the_method": {"known_error": "We have no test on bands as narrow as its holes', whose masses depend strongly on the functional, and whose real carriers often hop as small polarons."}}, "run_times": {"this_property": ["r²SCAN single point with band energies, 2 runs (10 atoms, 98 k-points): 7 s (bands at 2 k-points) and 14 s (bands at 78 k-points) on 4 vCPUs (Intel Xeon).", "r²SCAN single point with band energies, 4 runs (10 atoms, 98 k-points): from 12 s (bands at 282 k-points) to 31 s (bands at 320 k-points) on 16 vCPUs (Intel Xeon), summing to 70 s.", "BoltzTraP2, band interpolation and Boltzmann transport (10 atoms, 6 bands, 596 irreducible k-points): 9 s on 4 vCPUs (AMD EPYC).", "Together these used 21 vCPU-minutes."]}}